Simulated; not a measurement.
{"formula": "CuScSnTe3", "space_group": "Pnma", "property": "Bader charges", "method": {"name": "r²SCAN+rVV10, with Bader's analysis of the density", "program": "our DFT code", "known_error": "In our tests on over 100 crystals, our DFT code's and VASP's mean charges of an element differed by 0.01 e in the median, and by about 0.3 e at most, in perchlorates, where our DFT code's match a calculation with all the electrons."}, "notes": ["A Bader charge is not an oxidation state: in a salt it's usually smaller, and in an alloy it also counts how the atoms share the space.", "Our own script averages the atoms' charges, and gives any maximum of the density on a bond between two like atoms of a non-metal or metalloid to those atoms.", "The values leave out spin–orbit coupling.", "The remaining notes are on the crystal's structure and ground state.", "r²SCAN+rVV10 puts Cu's and Ag's filled d levels too high, so such a compound's gap is typically 0.6 to 1.1 eV too narrow, and can close.", "With spin–orbit coupling a gap in r²SCAN+rVV10 is usually too narrow, so it needn't be nearer the real one than the gap without."], "caution": "The crystal's structure or ground state is in some doubt; see the notes after the results.", "structure": {"cell": {"a": 10.769, "b": 4.163, "c": 14.143}, "sites": [["Cu", "4c", 0.2445, 0.25, 0.2237], ["Sc", "4c", 0.0275, 0.25, 0.7413], ["Sn", "4c", 0.288, 0.25, 0.5041], ["Te", "4c", 0.0425, 0.25, 0.1157], ["Te", "4c", 0.27, 0.25, 0.8343], ["Te", "4c", 0.4208, 0.25, 0.104]], "relaxed_in": "r²SCAN+rVV10", "starting_structure": "a calculated one from the Open Quantum Materials Database"}, "values": {"mean_charges_e": {"Cu": 0.13, "Sc": 1.66, "Sn": 0.82, "Te": -0.87}, "mean_basin_volumes_Å3": {"Cu": 15.2, "Sc": 11.9, "Sn": 24.7, "Te": 35.6}}, "ground_state": {"method": "r²SCAN+rVV10", "program": "our DFT code", "energy_above_hull_meV_per_atom": 43, "magnetic_order": "none"}, "notes_on_the_results": {"notes": ["The remaining notes are on the crystal's structure and ground state.", "The ground state's band edges weren't searched for again with spin–orbit coupling, so its gap with that may be too wide."]}, "run_times": {"this_property": ["Our DFT code, r²SCAN+rVV10 single point with Bader charges (24 atoms, 72 k-points): 30 s on 16 vCPUs (AMD EPYC)."]}}